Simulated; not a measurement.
{"formula": "RbBiGeS4", "space_group": "P2_1/c", "property": "an insulator's quasiparticle gap, as photoemission measures it", "method": {"name": "G₀W₀, starting from the crystal as relaxed in r²SCAN+rVV10", "program": "dft", "settings": {"start": "r²SCAN"}, "as_run": ["G₀W₀ from r²SCAN, by the DFT code, on the structure that r²SCAN+rVV10 relaxed in the DFT code, with the screening's full dependence on frequency and without spin–orbit coupling or phonons."], "by_quantity": ["band gap, least direct gap: G₀W₀ from r²SCAN"], "in_general": "One step of many-body perturbation theory corrects a starting functional's band edges for screened exchange and correlation. Excitons, phonons and spin–orbit coupling, which usually lower absorption edges, are left out. Started from r²SCAN it averaged 0.1 eV above 24 simple solids' measured gaps, and started from HSE06 0.3, scattering by 0.2. From r²SCAN, shallow filled d levels left gaps too narrow, by 1.4 eV in CuCl and 0.5 in ZnO, probably partly because our basis is incomplete. The DFT code calculates the quasiparticle levels. Our own scripts extrapolate them in plane waves and k-points, interpolate the corrections onto the crystal's denser bands, and for heavy atoms may estimate spin–orbit coupling from its effect in r²SCAN."}, "notes": ["G₀W₀ from r²SCAN, by the DFT code, on the structure that r²SCAN+rVV10 relaxed in the DFT code, with the screening's full dependence on frequency and without spin–orbit coupling or phonons."], "caution": "Some of these results are doubtful; see the notes after them.", "values": {"band_gap_by_G₀W₀_from_r²SCAN_in_eV": 2.96, "least_direct_gap_by_G₀W₀_from_r²SCAN_in_eV": 3.07, "excess_of_the_least_direct_gap_over_the_band_gap_by_G₀W₀_from_r²SCAN_in_eV": 0.11}, "structure": {"cell": {"a": 6.57, "b": 6.784, "c": 17.804, "beta": 108.32}, "sites": [["Rb", "4e", 0.225, 0.2505, 0.466], ["Bi", "4e", 0.2626, 0.2052, 0.2205], ["Ge", "4e", 0.2936, 0.7306, 0.8413], ["S", "4e", 0.0859, 0.7527, 0.4167], ["S", "4e", 0.0858, 0.6734, 0.7174], ["S", "4e", 0.4735, 0.5124, 0.1355], ["S", "4e", 0.5025, 0.0037, 0.1445]], "relaxed_in": "r²SCAN+rVV10", "starting_structure": "a measured one from the Crystallography Open Database"}, "notes_on_the_results": {"notes": ["Band gap by G₀W₀: 2.96 eV, indirect, from a point near k = (0.21, 0.17, −0.46) to the zone-boundary point k = (0.5, 0, 0). The least direct gap is 3.07 eV, at the zone-boundary point k = (0.5, 0, 0). Here k is in the reciprocal axes of the conventional cell.", "In r²SCAN without rVV10, G₀W₀'s two edge states lie 2.13 eV apart. With bare exact exchange in place of r²SCAN's exchange and correlation they would lie 8.1 eV apart, so screening takes back 5.2 eV. The quasiparticles' weights Z are 0.75 at the top and 0.79 at the bottom.", "Convergence: 9 k-points, with the screening and the empty bands cut off at 100 eV, give an unconverged 2.90 eV. Extrapolating the mesh, from 4 and 9 points, changes that by −0.02 eV. Extrapolating the basis, by runs with harder PAW files and cutoffs of up to 260 eV on a coarser mesh, and by a remainder that is fitted to higher cutoffs in small cells, changes it by +0.09 eV. An edge lies between the mesh's points, where the correction is interpolated. The numerical error is about ±0.06 eV, mostly from the basis.", "Spin–orbit coupling narrows r²SCAN's gap by 0.38 eV, and with its effect on each edge G₀W₀ would give about 2.59 eV."], "on_the_method": {"caveats": ["An edge lies between the mesh's points, where the correction is interpolated. The numerical error is about ±0.06 eV, mostly from the basis."], "uncertainty_of_the_calculation": {"band gap": "0.06 eV"}}}, "run_times": {"this_calculation": ["G₀W₀@r²SCAN quasiparticle energies with their ground state, 2 runs (28 atoms): 32 s (4 k-points, 1,835 bands, 100 eV screening cutoff) and 69 s (2 k-points, 1,981 bands, 105 eV screening cutoff) on 16 vCPUs.", "G₀W₀@r²SCAN quasiparticle energies with their ground state, 3 runs (28 atoms): from 36 s (9 k-points, 1,835 bands, 100 eV screening cutoff) to 8.6 min (2 k-points, 7,312 bands, 260 eV screening cutoff) on 60 vCPUs (AMD EPYC), summing to 10 min.", "G₀W₀@r²SCAN quasiparticle energies with their ground state (28 atoms, 2 k-points, 1,835 bands, 100 eV screening cutoff): 55 s on 4 vCPUs (AMD EPYC).", "r²SCAN+rVV10 single point with band energies, 2 runs (28 atoms, 12 k-points): 5 s (bands at 2 k-points) and 6 s (bands at 4 k-points) on 16 vCPUs (AMD EPYC).", "r²SCAN single point (28 atoms, 12 k-points): 12 s on 4 vCPUs (AMD EPYC).", "r²SCAN single point (28 atoms, 60 k-points): 11 s on 16 vCPUs (AMD EPYC).", "r²SCAN single point with band energies, 3 runs (28 atoms, 12 k-points): from 12 s (bands at 15 k-points) to 27 s (bands at 58 k-points) on 16 vCPUs (Intel Xeon), summing to 54 s.", "r²SCAN single point with band energies (28 atoms, 12 k-points, bands at 2 k-points): 13 s on 4 vCPUs (AMD EPYC).", "r²SCAN+SOC single point with band energies (28 atoms, 12 k-points, with a search for the band edges over many further k-points): 37 s on 16 vCPUs (AMD EPYC).", "Together these used 11 vCPU-hours."]}}